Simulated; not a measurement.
{"material": "amorphous SiO₂/largely crystalline HfO₂ with an oxide layer of 50% Mo and 50% Tm", "family": "dipole layers between amorphous silica and largely crystalline hafnia", "design": {"dopant": "Mo", "codopant": "Tm", "share": 50}, "added_cations_1e14_per_cm2": {"Mo": 3.63, "Tm": 3.63}, "method": "Learned potentials made this structure. NEP89 quenched the two films, and PET-MAD relaxed them, and then, with every mass set to 25 u, melted the middle of the stack at 5000 K, held it at 3200 K for 4.5 ps, cooled it to 1400 K in 9 ps and then to 100 K, and relaxed it. r²SCAN in our DFT code at 500 eV (PAW, Γ point, dipole correction) then relaxed it for up to 12 steps, towards 0.12 eV/Å. Atoms tagged 0 stayed where the potentials put them, and those tagged 2 moved as one body. The undoped stacks' and crystalline oxides' values were calculated beforehand in our DFT code, with the same PAW files. A threshold shift is the vacuum step of a blank, which is the same stack with a layer of HfO₂, less this stack's. The learned potential is poor for open 4f shells, so it melted Lu in place of Tm, and only the DFT relaxation tells the two apart. There Tm is trivalent, with its 4f electrons held in the core, so their levels are left out of the gap.", "check_against_measurements": "This method missed its check: for six elements, differences between mean shifts were 0.32 V off, where 0.25 was allowed and predicting no change gives 0.44. That supports a large change's direction, and not its size. The other quantities are unchecked. No measured shift was compared for Mo. No measured shift was compared for Tm.", "limits": "There is no silicon channel, gate metal or fixed charge, and the layer was put at the interface by hand. The potentials have no explicit long-range electrostatics. PET-MAD's energies favour large dipoles more than r²SCAN's do, so it probably exaggerates differences between layers. The slab's free faces can set its gap. The melt's height is fixed by an assumed volume for each oxide, which the added thickness mostly repeats.", "note": "This is one small glass. Its step scatters from glass to glass by 0.6 to 1.2 V, depending on the layer, so only the mean of many is a prediction. A state's shares are as our DFT code divides it among the atoms, and another division would give other shares.", "caution": "Some of these results are doubtful; see the notes after them.", "zero_of_the_shifts": "The blank only adds HfO₂ to HfO₂, which should shift nothing, yet its vacuum step lies 0.26 ± 0.05 V from that of the stack with no layer, for an unknown cause. So the zero of these shifts is unsure by about that much, and those from the blank were mostly more negative than the measured ones. This layer's mean shift is negative from the blank and positive from the stack with no layer, so the calculation doesn't show which way it moves a threshold.", "threshold_shift_of_all_cells_V": {"mean": -0.023, "standard_error": 0.073, "cells": 126, "mean_from_the_stack_with_no_layer": 0.239}, "r2SCAN": {"vacuum_step_hafnia_less_silica_eV": -1.641, "slab_gap_eV": 2.072, "highest_filled_state_shares": {"O": 0.95, "Si": 0.02, "Hf": 0.0, "Tm": 0.03, "Mo": 0.0}, "lowest_empty_state_shares": {"O": 0.35, "Si": 0.0, "Hf": 0.05, "Tm": 0.0, "Mo": 0.6}, "threshold_shift_V": 0.845, "largest_force_left_eV_per_angstrom": 0.058, "dopants": {"Mo": {"effective_coordination_number": 4.17, "oxygen_bond_angstrom": 1.81, "share_of_its_oxygens_on_Si": 0.22, "share_of_its_oxygens_on_Hf": 0.39}, "Tm": {"effective_coordination_number": 4.83, "oxygen_bond_angstrom": 2.185, "share_of_its_oxygens_on_Si": 0.5, "share_of_its_oxygens_on_Hf": 0.44}}, "Si_O_Si_bridges": 42, "oxygens_on_one_Si": 12, "O_O_bonds": 0}, "structure_from_the_learned_potentials": {"cell_angstrom": [10.5, 10.5, 30.0], "elements": "O Si O O Si O O O Si O O O Si Si O O Si O O Si Si Si O O O O O O O Si Si O O Si O Si Si O Si O O O O O O O Si O O Si O Si O Si O Si O O O Si O O O Si O O Si Si O O O O O O Hf O O Hf O Hf O Hf O O Hf O O O O O O Hf O O Hf Hf O O Hf O Hf O O O O O O Hf Hf Hf O Hf O Hf Hf O Hf O O O O Hf O O O Hf Hf O O Hf O O O Hf O O Hf O O O Hf O O O Tm O Mo O Tm Mo O Tm O O O O O O O O O O Mo O O O Tm O O Mo", "tags": "11101001111001111000000001101101110011010000100011111010011010010000101122212222121121212211212111112211211111222112112211221221122212111222122111111111111111111111111111", "positions_angstrom": [[6.501, 3.764, 13.65], [9.891, 9.253, 11.885], [5.952, 6.138, 9.196], [5.727, 4.44, 7.37], [3.031, 8.476, 10.859], [9.86, 3.636, 5.97], [4.069, 10.345, 7.708], [7.613, 7.767, 10.456], [2.069, 0.989, 10.868], [6.935, 3.84, 9.773], [3.311, 7.75, 12.292], [3.89, 1.062, 5.366], [5.192, 7.603, 6.154], [5.713, 0.921, 11.271], [0.672, 5.808, 10.487], [3.175, 5.815, 9.239], [1.656, 6.431, 9.34], [2.062, 2.992, 5.719], [9.553, 6.292, 6.128], [6.739, 4.906, 8.527], [4.602, 10.347, 6.163], [10.162, 10.208, 6.596], [0.714, 2.523, 7.906], [4.682, 3.587, 5.282], [3.867, 2.398, 7.625], [6.484, 7.05, 12.819], [2.264, 1.956, 12.145], [0.279, 1.008, 5.798], [8.972, 2.322, 9.363], [8.478, 8.638, 9.41], [3.622, 2.554, 6.005], [1.868, 7.966, 9.822], [4.849, 2.042, 12.078], [7.788, 7.332, 12.01], [6.201, 0.14, 6.331], [4.479, 6.776, 8.998], [0.134, 6.368, 11.956], [0.573, 1.236, 10.319], [4.22, 1.172, 8.65], [2.994, 1.413, 9.648], [7.399, 4.626, 5.394], [4.439, 8.884, 5.456], [8.222, 4.952, 7.841], [5.248, 6.187, 5.359], [5.491, 1.057, 9.624], [1.017, 6.368, 7.835], [5.783, 4.693, 5.777], [9.318, 7.638, 8.464], [0.946, 5.719, 13.143], [1.832, 5.172, 17.376], [2.513, 9.974, 11.233], [3.549, 2.918, 12.435], [0.088, 0.076, 21.06], [8.778, 4.847, 6.294], [5.501, 10.002, 11.943], [7.301, 9.563, 6.834], [8.658, 9.953, 6.055], [8.704, 3.506, 11.827], [0.389, 8.014, 12.004], [10.303, 7.266, 7.219], [7.254, 1.545, 11.306], [10.142, 0.188, 8.15], [4.367, 7.405, 7.524], [7.937, 2.795, 10.506], [7.586, 9.566, 8.436], [0.325, 8.695, 6.566], [10.347, 1.604, 8.917], [0.586, 2.57, 6.291], [1.776, 2.413, 19.191], [6.732, 8.081, 6.431], [9.441, 9.534, 10.371], [4.38, 8.071, 10.006], [8.726, 9.455, 22.704], [5.227, 6.733, 22.903], [1.728, 8.207, 24.289], [7.052, 2.795, 20.876], [3.469, 1.811, 24.712], [10.474, 0.37, 23.182], [5.22, 4.203, 22.706], [10.474, 5.619, 23.19], [8.789, 7.9, 19.028], [5.229, 8.206, 24.293], [3.383, 5.335, 21.085], [8.929, 0.376, 19.266], [6.975, 0.369, 23.19], [5.19, 7.704, 18.835], [6.973, 1.808, 24.718], [6.931, 8.098, 20.718], [10.477, 9.502, 24.656], [1.725, 6.732, 22.901], [6.824, 0.716, 17.303], [8.642, 3.967, 20.559], [1.724, 1.483, 22.897], [5.248, 2.381, 19.156], [8.721, 2.955, 24.294], [1.702, 9.144, 20.638], [3.536, 8.066, 20.836], [3.365, 3.353, 14.073], [5.28, 3.871, 20.625], [1.952, 5.01, 19.032], [1.721, 2.954, 24.29], [6.98, 9.502, 24.666], [8.764, 5.43, 19.158], [0.252, 5.627, 17.337], [3.476, 7.062, 24.712], [3.502, 2.817, 20.898], [0.045, 5.294, 20.999], [3.512, 6.561, 19.438], [6.94, 6.593, 19.278], [10.405, 6.705, 19.44], [10.473, 1.808, 24.714], [3.475, 5.619, 23.188], [8.726, 6.733, 22.902], [3.503, 1.369, 19.384], [1.735, 3.852, 20.665], [8.724, 1.486, 22.9], [8.704, 9.275, 20.571], [6.867, 0.103, 20.815], [3.479, 9.505, 24.664], [10.478, 7.06, 24.717], [7.055, 6.093, 17.234], [7.108, 1.488, 19.123], [5.232, 9.453, 22.708], [5.225, 1.482, 22.904], [4.799, 1.474, 15.182], [8.728, 8.206, 24.29], [6.974, 5.618, 23.191], [10.425, 8.08, 20.94], [8.185, 3.102, 18.57], [3.474, 0.369, 23.187], [6.964, 4.251, 24.667], [1.731, 9.454, 22.703], [1.59, 10.47, 19.01], [5.221, 2.957, 24.292], [6.996, 5.356, 21.013], [10.298, 2.721, 20.436], [5.21, 9.197, 20.482], [8.715, 4.205, 22.709], [6.978, 7.059, 24.718], [1.721, 4.204, 22.707], [5.102, 0.097, 16.733], [10.466, 4.251, 24.663], [3.47, 4.254, 24.664], [8.835, 4.337, 14.901], [5.039, 6.725, 16.458], [4.404, 6.554, 14.534], [3.818, 2.869, 15.843], [9.295, 9.776, 15.503], [8.661, 4.701, 17.124], [8.126, 3.39, 13.601], [2.238, 3.861, 16.511], [5.108, 8.46, 13.503], [4.988, 3.992, 16.343], [4.737, 10.273, 18.774], [8.346, 1.688, 14.256], [3.076, 6.254, 17.285], [3.554, 4.353, 11.773], [10.041, 0.034, 12.847], [4.966, 8.828, 15.892], [3.452, 0.092, 21.014], [1.694, 7.642, 19.178], [8.516, 8.712, 12.707], [0.2, 1.23, 19.175], [6.87, 9.808, 14.347], [8.993, 6.23, 12.078], [5.191, 5.257, 19.186], [3.041, 5.788, 13.164], [10.357, 1.658, 17.586], [3.523, 1.535, 17.224], [8.521, 10.308, 14.125]]}, "structure_after_r2SCAN": {"cell_angstrom": [10.5, 10.5, 30.0], "elements": "O Si O O Si O O O Si O O O Si Si O O Si O O Si Si Si O O O O O O O Si Si O O Si O Si Si O Si O O O O O O O Si O O Si O Si O Si O Si O O O Si O O O Si O O Si Si O O O O O O Hf O O Hf O Hf O Hf O O Hf O O O O O O Hf O O Hf Hf O O Hf O Hf O O O O O O Hf Hf Hf O Hf O Hf Hf O Hf O O O O Hf O O O Hf Hf O O Hf O O O Hf O O Hf O O O Hf O O O Tm O Mo O Tm Mo O Tm O O O O O O O O O O Mo O O O Tm O O Mo", "tags": "11101001111001111000000001101101110011010000100011111010011010010000101122212222121121212211212111112211211111222112112211221221122212111222122111111111111111111111111111", "positions_angstrom": [[6.551, 3.73, 13.494], [9.944, 9.221, 11.877], [5.956, 6.142, 9.196], [5.727, 4.44, 7.37], [3.01, 8.485, 10.82], [9.86, 3.636, 5.97], [4.069, 10.345, 7.708], [7.632, 7.777, 10.448], [2.053, 0.992, 10.861], [6.926, 3.84, 9.768], [3.292, 7.765, 12.246], [3.89, 1.062, 5.366], [5.192, 7.603, 6.154], [5.744, 0.938, 11.215], [0.694, 5.787, 10.471], [3.18, 5.814, 9.234], [1.664, 6.425, 9.326], [2.062, 2.992, 5.719], [9.553, 6.292, 6.128], [6.739, 4.906, 8.527], [4.602, 10.347, 6.163], [10.162, 10.208, 6.596], [0.714, 2.523, 7.906], [4.682, 3.587, 5.282], [3.867, 2.398, 7.625], [6.516, 7.062, 12.788], [2.278, 1.95, 12.136], [0.279, 1.008, 5.798], [8.938, 2.292, 9.286], [8.496, 8.65, 9.406], [3.622, 2.554, 6.005], [1.853, 7.968, 9.785], [4.862, 2.045, 12.011], [7.827, 7.33, 11.992], [6.201, 0.14, 6.331], [4.479, 6.776, 8.998], [0.153, 6.334, 11.938], [0.56, 1.279, 10.327], [4.22, 1.172, 8.65], [3.007, 1.395, 9.661], [7.399, 4.626, 5.394], [4.439, 8.884, 5.456], [8.222, 4.952, 7.841], [5.248, 6.187, 5.359], [5.526, 1.09, 9.576], [1.017, 6.368, 7.835], [5.783, 4.693, 5.777], [9.318, 7.638, 8.464], [0.961, 5.669, 13.118], [1.82, 5.237, 17.159], [2.451, 9.966, 11.213], [3.567, 2.93, 12.317], [0.076, 0.138, 20.82], [8.778, 4.847, 6.294], [5.528, 10.015, 11.867], [7.301, 9.563, 6.834], [8.658, 9.953, 6.055], [8.796, 3.5, 11.711], [0.429, 7.972, 11.994], [10.303, 7.266, 7.219], [7.28, 1.568, 11.296], [10.142, 0.188, 8.15], [4.367, 7.405, 7.524], [7.95, 2.794, 10.449], [7.586, 9.566, 8.436], [0.325, 8.695, 6.566], [10.347, 1.604, 8.917], [0.586, 2.57, 6.291], [1.764, 2.462, 18.986], [6.732, 8.081, 6.431], [9.474, 9.527, 10.372], [4.366, 8.085, 9.984], [8.712, 9.509, 22.47], [5.213, 6.787, 22.669], [1.714, 8.261, 24.055], [7.042, 2.859, 20.653], [3.455, 1.865, 24.478], [10.459, 0.424, 22.948], [5.206, 4.257, 22.472], [10.46, 5.673, 22.955], [8.776, 7.979, 18.802], [5.215, 8.26, 24.059], [3.369, 5.394, 20.852], [8.916, 0.452, 19.05], [6.961, 0.423, 22.956], [5.179, 7.771, 18.625], [6.958, 1.862, 24.484], [6.926, 8.163, 20.504], [10.463, 9.556, 24.422], [1.711, 6.786, 22.667], [6.816, 0.776, 17.09], [8.634, 4.023, 20.33], [1.709, 1.537, 22.663], [5.24, 2.462, 18.926], [8.707, 3.009, 24.06], [1.696, 9.202, 20.408], [3.524, 8.125, 20.617], [3.411, 3.432, 13.93], [5.27, 3.938, 20.387], [1.941, 5.066, 18.81], [1.707, 3.008, 24.056], [6.966, 9.556, 24.432], [8.762, 5.5, 18.943], [0.247, 5.701, 17.112], [3.462, 7.116, 24.478], [3.5, 2.884, 20.676], [0.041, 5.357, 20.771], [3.493, 6.627, 19.224], [6.942, 6.665, 19.071], [10.389, 6.778, 19.222], [10.459, 1.862, 24.48], [3.46, 5.673, 22.954], [8.712, 6.787, 22.668], [3.502, 1.44, 19.17], [1.722, 3.904, 20.438], [8.71, 1.54, 22.666], [8.69, 9.342, 20.341], [6.857, 0.167, 20.594], [3.465, 9.559, 24.43], [10.464, 7.114, 24.483], [7.082, 6.177, 17.041], [7.096, 1.552, 18.896], [5.218, 9.507, 22.474], [5.211, 1.536, 22.67], [4.86, 1.569, 15.018], [8.714, 8.26, 24.056], [6.96, 5.672, 22.957], [10.407, 8.143, 20.716], [8.182, 3.165, 18.351], [3.46, 0.423, 22.953], [6.95, 4.305, 24.433], [1.717, 9.508, 22.469], [1.568, 10.517, 18.777], [5.207, 3.011, 24.058], [6.982, 5.416, 20.783], [10.283, 2.777, 20.212], [5.198, 9.255, 20.26], [8.701, 4.259, 22.475], [6.964, 7.113, 24.484], [1.707, 4.258, 22.473], [5.091, 0.159, 16.524], [10.452, 4.305, 24.429], [3.456, 4.308, 24.43], [8.89, 4.378, 14.708], [5.051, 6.752, 16.321], [4.431, 6.581, 14.405], [3.84, 2.933, 15.694], [9.334, 9.774, 15.501], [8.662, 4.771, 16.903], [8.181, 3.365, 13.463], [2.228, 3.914, 16.316], [5.118, 8.487, 13.422], [4.971, 4.082, 16.234], [4.753, 10.348, 18.576], [8.406, 1.687, 14.178], [3.043, 6.331, 17.075], [3.558, 4.339, 11.61], [10.122, -0.011, 12.847], [4.934, 8.881, 15.718], [3.429, 0.15, 20.789], [1.68, 7.705, 18.968], [8.576, 8.687, 12.7], [0.189, 1.278, 18.957], [6.933, 9.797, 14.274], [9.014, 6.21, 12.047], [5.178, 5.331, 18.947], [3.071, 5.758, 13.064], [10.372, 1.679, 17.355], [3.497, 1.571, 17.024], [8.587, 10.297, 14.103]]}, "notes_on_the_results": {"known_limit": "Where our DFT code holds a lanthanide's 4f shell in the core, it uses pslibrary's PAW files with an added f projector. That projector was set by agreement with VASP, so a repeat in VASP isn't wholly independent. "}, "run_times": ["melt and quench of 2 cells with the learned potential PET-MAD, 64 runs (170 atoms): 2,460 to 6,256 s each on 4 vCPUs (AMD EPYC, Intel Xeon).", "r²SCAN relaxation in our DFT code, 127 runs (170 atoms): 142 to 1,276 s each on 16 vCPUs (AMD EPYC, Intel Xeon).", "HSE06 single point in our DFT code, 4 runs (170 atoms): 620 to 1,234 s each on 16 vCPUs (AMD EPYC, Intel Xeon)."]}